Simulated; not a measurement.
{"formula": "CaCu2F8", "space_group": "I422", "property": "refractive index and optical absorption", "method": {"name": "r²SCAN by independent particles, moved to HSE06's gap, without excitons, local fields, phonons or spin–orbit coupling", "program": "dft"}, "notes": ["The onsets share the error of HSE06's gap. In our one test on a compound with trivalent Cu, Ag or Au, the mixed-valent AgO, HSE06's gap was a few tenths of an eV narrower than the measured one, though it often overstates other metals' gaps between d levels.", "Coordinates of k are in the reciprocal axes of the conventional cell.", "The remaining notes are on the crystal's structure and ground state.", "In our tests on oxides and fluorides of Cu or Ag that is beyond divalent, the gap in r²SCAN was typically 45 to 65% narrower than HSE06's, which may itself be too wide."], "caution": "Some of these results are doubtful; see the notes after them.", "values": {"refractive_index_at_long_wavelengths": 1.63, "electronic_permittivity": 2.66, "refractive_index_at_589_nm": 1.67, "refractive_index_at_589_nm_by_polarisation": {"across c": 1.62, "along c": 1.77}, "birefringence_at_long_wavelengths": 0.133, "birefringence_at_589_nm": 0.149, "abbe_number": 22, "onset_of_direct_absorption_at_1_per_μm_eV": 4.06, "onset_above_band_gap_eV": 0.21, "onset_of_direct_absorption_at_10_per_μm_eV": 4.18, "direct_absorption_at_589_nm_per_μm": 0, "efficiency_of_an_ideal_solar_cell_0.5_μm_thick_by_direct_absorption_percent": 0.0}, "structure": {"cell": {"a": 5.328, "c": 10.213}, "sites": [["Ca", "2a", 0, 0, 0], ["Cu", "4d", 0, 0.5, 0.25], ["F", "16k", 0.1607, 0.327, 0.8698]], "relaxed_in": "r²SCAN", "starting_structure": "a calculated one from the Alexandria database"}, "ground_state": {"method": "r²SCAN", "program": "dft", "energy_above_hull_meV_per_atom": 75, "magnetic_order": "none"}, "notes_on_the_results": {"notes": ["The shift to HSE06's gap, of 2.10 eV, is probably set by d or f levels. It would then be false for the other transitions, and this spectrum far from the real one.", "Every transition is moved up by 2.10 eV, which makes the least direct gap 4.00 eV, as in HSE06. The band gap in HSE06 is 3.85 eV, and without phonons nothing is absorbed between the two.", "The transition across r²SCAN's least direct gap, at the zone-boundary point k = (0.5, 0.5, 0), is forbidden or nearly so: its Kane energy 2|p|²/m is under 0.01 eV. The first transition at that point whose mean Kane energy is 1 eV or more lies 2.66 eV higher.", "The polarisations' onsets lie close together: their spread, from where one reaches 1 per μm to where all do, is 0.04 eV.", "Up to 11 eV, the mean ε₂, smoothed, has peaks of 1.4 at 4.3 eV, 2.6 at 5.4 eV, 5.3 at 6.5 eV and 5.4 at 7.1 eV.", "The shift exceeds the gap that it corrects, so the strength of the absorption near the edge is uncertain.", "If this gap lies between the filled and the empty d levels of Cu, HSE06 may overstate it, since in pyrite it sets such levels over 1 eV farther apart than GW does (Zhang and Jiang, 2021, Front. Chem. 9, 747972). The onsets would then be too high, and the index too low.", "In hindsight, the test on AgO probably shows no error of HSE06's.", "The remaining notes are on the crystal's structure and ground state.", "The crystal's relaxation began in space group I222 with 11 atoms in the primitive cell, and ended within 0.03 Å of the higher symmetry of space group I422."], "on_the_method": {"known_error": "In our test on pyrite, in which so large a shift was set by d levels, this method put the edge of absorption over 1 eV too high."}}, "run_times": {"this_property": ["HSE06 single point with band energies (11 atoms, 75 k-points, bands at 5 k-points): 31 s on 16 vCPUs (AMD EPYC).", "r²SCAN single point with independent-particle optics, 2 runs (11 atoms, 128 k-points): 18 s (1 k-point for the optics, 21 empty bands) and 2.8 min (38 empty bands) on 4 vCPUs (AMD EPYC).", "Together these used 20 vCPU-minutes."]}}